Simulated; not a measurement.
{"formula": "C15H12N2OS", "space_group": "P-1", "property": "electric field gradients and quadrupole couplings", "method": {"name": "r²SCAN+rVV10", "program": "dft", "known_error": "In our tests on 74 crystals, 83 quadrupole couplings of various elements lay typically 10% from the measured ones, and within 25% four times in five, though small ones can be far off."}, "notes": ["The gradients are for atoms at rest. Vzz is the tensor's principal value of largest size. A coupling is the size of eQVzz/h, for the isotope's tabulated quadrupole moment Q (Stone, IAEA, INDC(NDS)-0833, 2021). A site's number counts its element's sites in the structure's order.", "Our tests had no ²H, and no ¹⁴N in a molecule. Where water or a CH₃, NH₃ or NH₄ group turns, a measured coupling is an average, and can be far smaller."], "caution": "The crystal's structure or ground state is in some doubt; see the notes after the results.", "structure": {"cell": {"a": 3.927, "b": 10.806, "c": 14.221, "alpha": 89.96, "beta": 86.5, "gamma": 81.23}, "sites": [["C", "2i", 0.0197, 0.2789, 0.3592], ["C", "2i", 0.0428, 0.8464, 0.6264], ["C", "2i", 0.089, 0.0604, 0.3054], ["C", "2i", 0.1154, 0.6311, 0.571], ["C", "2i", 0.1296, 0.1326, 0.945], ["C", "2i", 0.2398, 0.2361, 0.8875], ["C", "2i", 0.2151, 0.3076, 0.2753], ["C", "2i", 0.2337, 0.8766, 0.5447], ["C", "2i", 0.2705, 0.088, 0.2251], ["C", "2i", 0.2985, 0.2422, 0.7918], ["C", "2i", 0.2956, 0.6639, 0.4911], ["C", "2i", 0.2998, 0.4299, 0.2598], ["C", "2i", 0.334, 0.2114, 0.209], ["C", "2i", 0.3556, 0.7875, 0.4771], ["C", "2i", 0.4268, 0.4272, 0.8246], ["H", "2i", 0.0451, 0.9649, 0.3187], ["H", "2i", 0.078, 0.5344, 0.5795], ["H", "2i", 0.0801, 0.0575, 0.8989], ["H", "2i", 0.104, 0.8361, 0.0104], ["H", "2i", 0.2176, 0.5033, 0.3123], ["H", "2i", 0.2616, 0.1679, 0.7441], ["H", "2i", 0.3286, 0.0943, 0.9922], ["H", "2i", 0.2791, 0.9726, 0.5366], ["H", "2i", 0.3721, 0.0168, 0.1729], ["H", "2i", 0.3965, 0.5937, 0.438], ["H", "2i", 0.4593, 0.6754, 0.8688], ["H", "2i", 0.5034, 0.8103, 0.4143], ["O", "2i", 0.4862, 0.7676, 0.8703], ["N", "2i", 0.402, 0.3485, 0.7561], ["N", "2i", 0.4757, 0.4567, 0.1835], ["S", "2i", 0.3157, 0.3746, 0.9363]], "relaxed_in": "r²SCAN+rVV10", "starting_structure": "a measured one from the Crystallography Open Database"}, "values": {"sites": {"C1": {"Vzz_1e21_V_per_m2": 2.79, "asymmetry": 0.24}, "C2": {"Vzz_1e21_V_per_m2": 2.4, "asymmetry": 0.13}, "C3": {"Vzz_1e21_V_per_m2": 3.32, "asymmetry": 0.26}, "C4": {"Vzz_1e21_V_per_m2": 2.47, "asymmetry": 0.26}, "C5": {"Vzz_1e21_V_per_m2": 1.17, "asymmetry": 0.2}, "C6": {"Vzz_1e21_V_per_m2": -2.19, "asymmetry": 0.34}, "C7": {"Vzz_1e21_V_per_m2": 1.01, "asymmetry": 0.17}, "C8": {"Vzz_1e21_V_per_m2": 2.95, "asymmetry": 0.31}, "C9": {"Vzz_1e21_V_per_m2": 2.16, "asymmetry": 0.45}, "C10": {"Vzz_1e21_V_per_m2": -1.56, "asymmetry": 0.59}, "C11": {"Vzz_1e21_V_per_m2": 3.25, "asymmetry": 0.1}, "C12": {"Vzz_1e21_V_per_m2": 3.71, "asymmetry": 0.45}, "C13": {"Vzz_1e21_V_per_m2": -3.5, "asymmetry": 0.42}, "C14": {"Vzz_1e21_V_per_m2": 2.72, "asymmetry": 0.2}, "C15": {"Vzz_1e21_V_per_m2": -1.09, "asymmetry": 0.27}, "H1": {"Vzz_1e21_V_per_m2": 2.86, "asymmetry": 0.05, "isotope": "2H", "quadrupole_coupling_size_MHz": 0.198, "highest_NQR_line_MHz": 0.151}, "H2": {"Vzz_1e21_V_per_m2": 2.9, "asymmetry": 0.08, "isotope": "2H", "quadrupole_coupling_size_MHz": 0.2, "highest_NQR_line_MHz": 0.154}, "H3": {"Vzz_1e21_V_per_m2": 2.79, "asymmetry": 0.04, "isotope": "2H", "quadrupole_coupling_size_MHz": 0.193, "highest_NQR_line_MHz": 0.146}, "H4": {"Vzz_1e21_V_per_m2": 2.73, "asymmetry": 0.04, "isotope": "2H", "quadrupole_coupling_size_MHz": 0.189, "highest_NQR_line_MHz": 0.143}, "H5": {"Vzz_1e21_V_per_m2": 2.72, "asymmetry": 0.06, "isotope": "2H", "quadrupole_coupling_size_MHz": 0.188, "highest_NQR_line_MHz": 0.144}, "H6": {"Vzz_1e21_V_per_m2": 2.93, "asymmetry": 0.09, "isotope": "2H", "quadrupole_coupling_size_MHz": 0.203, "highest_NQR_line_MHz": 0.157}, "H7": {"Vzz_1e21_V_per_m2": 2.77, "asymmetry": 0.04, "isotope": "2H", "quadrupole_coupling_size_MHz": 0.192, "highest_NQR_line_MHz": 0.145}, "H8": {"Vzz_1e21_V_per_m2": 2.87, "asymmetry": 0.07, "isotope": "2H", "quadrupole_coupling_size_MHz": 0.199, "highest_NQR_line_MHz": 0.152}, "H9": {"Vzz_1e21_V_per_m2": 2.91, "asymmetry": 0.06, "isotope": "2H", "quadrupole_coupling_size_MHz": 0.201, "highest_NQR_line_MHz": 0.154}, "H10": {"Vzz_1e21_V_per_m2": 2.89, "asymmetry": 0.04, "isotope": "2H", "quadrupole_coupling_size_MHz": 0.199, "highest_NQR_line_MHz": 0.152}, "H11": {"Vzz_1e21_V_per_m2": 2.07, "asymmetry": 0.27, "isotope": "2H", "quadrupole_coupling_size_MHz": 0.143, "highest_NQR_line_MHz": 0.117}, "H12": {"Vzz_1e21_V_per_m2": 2.94, "asymmetry": 0.06, "isotope": "2H", "quadrupole_coupling_size_MHz": 0.203, "highest_NQR_line_MHz": 0.155}, "O": {"Vzz_1e21_V_per_m2": 12.9, "asymmetry": 0.33, "isotope": "17O", "quadrupole_coupling_size_MHz": 7.99, "highest_NQR_line_MHz": 2.35}, "N1": {"Vzz_1e21_V_per_m2": -7.66, "asymmetry": 0.08, "Vzz_axis": "at 56° to its shortest bond (to C)", "isotope": "14N", "quadrupole_coupling_size_MHz": 3.79, "highest_NQR_line_MHz": 2.92}, "N2": {"Vzz_1e21_V_per_m2": -7.19, "asymmetry": 0.29, "Vzz_axis": "at 55° to its shortest bond (to C)", "isotope": "14N", "quadrupole_coupling_size_MHz": 3.56, "highest_NQR_line_MHz": 2.92}, "S": {"Vzz_1e21_V_per_m2": 15.0, "asymmetry": 0.6, "isotope": "33S", "quadrupole_coupling_size_MHz": 25.3, "highest_NQR_line_MHz": 13.4}}}, "ground_state": {"method": "r²SCAN+rVV10", "program": "dft", "energy_above_hull_meV_per_atom": 209, "magnetic_order": "none"}, "notes_on_the_results": {"notes": ["By Löwdin's projections, N1's p orbital along the axis of Vzz holds 1.57 electrons, and the two across it 1.17 each on average; N2's p orbital along the axis of Vzz holds 1.54 electrons, and the two across it 1.21 each on average. These counts move charge from anions to cations, so they compare only between sites with like neighbours, and to about 0.03 electron. In our tests such counts followed large changes of a gradient, but not always those of about 10%.", "The remaining notes are on the crystal's structure and ground state.", "Its volume ends 7% smaller than in the measured structure from which it began. The calculation leaves out thermal and zero-point expansion.", "In our tests on crystals of molecules, so narrow a gap in r²SCAN+rVV10 was typically 25 to 40% narrower than HSE06's, which may itself be too narrow."]}, "run_times": {"this_property": ["r²SCAN+rVV10 single point with electric field gradients (62 atoms, 80 k-points): 25 s on 16 vCPUs (Intel Xeon).", "r²SCAN+rVV10 single point (62 atoms, 80 k-points): 39 s on 16 vCPUs (Intel Xeon).", "Together these used 17 vCPU-minutes."]}}